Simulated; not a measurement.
{"formula": "V5RhIr4", "space_group": "P4/mmm", "property": "orbital make-up of the electronic states", "method": {"name": "r²SCAN, with Löwdin's projections of the states", "program": "our DFT code", "known_error": "In our tests on 61 crystals, our DFT code and VASP agreed within 0.05 eV on a centre and 1 point on a share nine times in ten, but another choice of orbitals often changes a share by 10 to 60% of itself, and typically moves a centre by 0.1 eV, or by 0.3 for an early metal's d and 0.7 for a metal's p."}, "notes": ["Our DFT code projects the states on free atoms' orbitals, made orthogonal by Löwdin's method, and our own script averages over energy, so counts and shares are approximate.", "A shell's centre is the mean energy of the middle 80% of its filled states, over all its element's atoms, and its marks are the means around their 10% and 90% points. Its count includes its share of the bonds, so a formally empty shell has one too.", "Energies are from the Fermi level, and states are counted down to −12 eV, or −17 for V 3d. A shell may have gaps between its marks, so its centre is a mean and needn't be a level. Weight in a distant band can pull a mark far out, and the centre too.", "Densities of states are of both spins, and are converged to about 5%, except beside narrow peaks and in dips. Those at the Fermi level are averaged over about 0.1 eV, so beside a steep edge they take in its tail.", "The rest of the states lies in shells that aren't named, such as most elements' outer s, or in no orbital, as between the atoms. Most metals' empty p shells aren't projected on, so their neighbours' counts and shares take in part of that weight.", "These states are calculated without spin–orbit coupling, which would split Ir 5d.", "The remaining notes are on the crystal's structure and ground state.", "r²SCAN can give a metal moments that are too large, or that the real one lacks, and can choose the wrong order."], "caution": "The crystal's structure or ground state is in some doubt; see the notes after the results.", "structure": {"cell": {"a": 2.75, "c": 18.088}, "sites": [["V", "1a", 0, 0, 0], ["V", "2g", 0, 0, 0.2004], ["V", "2g", 0, 0, 0.4], ["Rh", "1d", 0.5, 0.5, 0.5], ["Ir", "2h", 0.5, 0.5, 0.0995], ["Ir", "2h", 0.5, 0.5, 0.3017]], "relaxed_in": "r²SCAN", "starting_structure": "a calculated one from the Alexandria database"}, "values": {"filled_shells": {"V 3d": {"electrons_per_atom": 3.8, "centre_eV": -2.22, "lower_mark_eV": -5.1, "upper_mark_eV": -0.3}, "Rh 4d": {"electrons_per_atom": 8.3, "centre_eV": -3.2, "lower_mark_eV": -4.9, "upper_mark_eV": -1.2}, "Ir 5d": {"electrons_per_atom": 7.9, "centre_eV": -3.62, "lower_mark_eV": -5.6, "upper_mark_eV": -1.3}}, "states_at_the_fermi_level_per_eV_per_atom": 0.88, "mean_states_per_eV_per_atom_in_ranges_from_the_fermi_level": {"−1.5 to 0 eV": 0.98, "−0.3 to 0 eV": 0.94, "0 to 0.3 eV": 0.85, "0 to 1.5 eV": 1.12}, "shares_at_the_fermi_level_percent": {"V 3d": 69, "Ir 5d": 18, "Rh 4d": 4, "the rest": 9}, "states_at_the_fermi_level_per_eV_per_atom_of_its_element": {"V 3d": 1.21, "Rh 4d": 0.39, "Ir 5d": 0.39}}, "ground_state": {"method": "r²SCAN", "program": "our DFT code", "energy_above_hull_meV_per_atom": 49, "magnetic_order": "ferromagnetic", "kind_of_order_is_decided_in_this_method": false}, "notes_on_the_results": {"notes": ["Within 1.5 eV of the Fermi level the density of states, per eV and atom and averaged over about 0.1 eV, is highest (1.57) at the upper end of that range. Within 1.5 eV of the Fermi level it is lowest (0.82) at the lower end of that range.", "The remaining notes are on the crystal's structure and ground state.", "The magnetic order is undecided, since the lowest states are too close to rank with confidence."]}, "run_times": {"this_property": ["Our DFT code, r²SCAN single point with density of states, 2 runs (10 atoms, 2,304-point k-mesh for the density of states, spin-polarised): 55 s (507 k-points) and 70 s (1,083 k-points) on 16 vCPUs (AMD EPYC)."]}}